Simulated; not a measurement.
{"series": "Permittivity and gap: perovskite SrTiO₃ with 1 Zr for Ti in 4 formula units, as a (hkl) film at 0% biaxial strain", "what_changes": "the film's plane", "about": "These values are gathered from the members' own records, and the series may have further members that aren't given here. A pair of members is compared in the methods that have both. The methods disagree on it if two put it in opposite orders, each by more than any stated margin, and it's otherwise too close to tell if one is within that margin. Signs are counted likewise. A percentage is null where the mean size is within the margin. Agreement between methods doesn't show that they're right.", "quantities": [{"quantity": "1000 over the static permittivity normal to the film", "methods_and_checks": ["DFT in VASP at 0 K, in small ordered cells, from structures that the learned potential PET-MAD proposed. Each functional has its own relaxations. A ferroelectric cell's permittivity is that of one frozen domain. So a dopant or strain that makes it more polar can lower it here, and yet raise it at room temperature, by bringing the Curie point nearer. No such permittivity has a check against measurements. Of the checks against measurements that bear on such cells, r²SCAN+rVV10 passed 2 and missed 4, as the members' records say. It missed the check of changes with doping and alloying. A doped cell is one arrangement in one shape of cell, either of which can decide the sign of a change. Undoped SrTiO₃ is slightly ferroelectric here in r²SCAN+rVV10 and PBEsol, but not in the LDA, so a change that undoes this can raise its permittivity. The real crystal isn't polar even when cold, because of its ions' quantum motion, which is left out here."], "members": [{"member": "(001)", "note": "By formal charges, its ions' shifts give a polarisation in µC/cm² of 13.9 in r²SCAN+rVV10, 16.6 in PBEsol and 13.1 in the LDA. Its own record lists a doubt.", "r²SCAN+rVV10": 20.3, "PBEsol": 19.7, "LDA": 17.0}, {"member": "(110)", "note": "By formal charges, its ions' shifts give a polarisation in µC/cm² of 12.9 in r²SCAN+rVV10, 15.6 in PBEsol and 11.3 in the LDA. Its own record lists a doubt.", "r²SCAN+rVV10": 12.1, "PBEsol": 13.0, "LDA": 7.5}, {"member": "(111)", "note": "By formal charges, its ions' shifts give a polarisation in µC/cm² of 12.2 in r²SCAN+rVV10, 15.1 in PBEsol and 11 in the LDA. Its own record lists a doubt.", "r²SCAN+rVV10": 11.3, "PBEsol": 13.6, "LDA": 8.1}], "agreement": {"margin": 0.4, "all methods": {"on_each_member's_sign": {"agree": 3, "disagree": 0}, "on_each_pair's_order": {"agree": 2, "disagree": 1}}, "PBEsol against r²SCAN+rVV10": {"on_each_member's_sign": {"agree": 3, "disagree": 0}, "on_each_pair's_order": {"agree": 2, "disagree": 1}, "mean_difference": 0.867, "mean_absolute_difference_as_percent_of_the_mean_size": 8.7, "mean_absolute_difference_in_changes_between_members_as_percent_of_their_mean_size": 32.2}, "LDA against r²SCAN+rVV10": {"on_each_member's_sign": {"agree": 3, "disagree": 0}, "on_each_pair's_order": {"agree": 2, "disagree": 1}, "mean_difference": -3.7, "mean_absolute_difference_as_percent_of_the_mean_size": 25.4, "mean_absolute_difference_in_changes_between_members_as_percent_of_their_mean_size": 15.6}}}, {"quantity": "1000 over the mean static permittivity", "methods_and_checks": ["DFT in VASP at 0 K, in small ordered cells, from structures that the learned potential PET-MAD proposed. Each functional has its own relaxations. A ferroelectric cell's permittivity is that of one frozen domain. So a dopant or strain that makes it more polar can lower it here, and yet raise it at room temperature, by bringing the Curie point nearer. No such permittivity has a check against measurements. Of the checks against measurements that bear on such cells, r²SCAN+rVV10 passed 2 and missed 4, as the members' records say. It missed the check of changes with doping and alloying. A doped cell is one arrangement in one shape of cell, either of which can decide the sign of a change. Undoped SrTiO₃ is slightly ferroelectric here in r²SCAN+rVV10 and PBEsol, but not in the LDA, so a change that undoes this can raise its permittivity. The real crystal isn't polar even when cold, because of its ions' quantum motion, which is left out here."], "members": [{"member": "(001)", "note": "By formal charges, its ions' shifts give a polarisation in µC/cm² of 13.9 in r²SCAN+rVV10, 16.6 in PBEsol and 13.1 in the LDA. Its own record lists a doubt.", "r²SCAN+rVV10": 12.9, "PBEsol": 14.0, "LDA": 10.5}, {"member": "(110)", "note": "By formal charges, its ions' shifts give a polarisation in µC/cm² of 12.9 in r²SCAN+rVV10, 15.6 in PBEsol and 11.3 in the LDA. Its own record lists a doubt.", "r²SCAN+rVV10": 12.4, "PBEsol": 13.5, "LDA": 9.4}, {"member": "(111)", "note": "By formal charges, its ions' shifts give a polarisation in µC/cm² of 12.2 in r²SCAN+rVV10, 15.1 in PBEsol and 11 in the LDA. Its own record lists a doubt.", "r²SCAN+rVV10": 9.9, "PBEsol": 12.3, "LDA": 7.7}], "agreement": {"margin": 0.4, "all methods": {"on_each_member's_sign": {"agree": 3, "disagree": 0}, "on_each_pair's_order": {"agree": 3, "disagree": 0}}, "PBEsol against r²SCAN+rVV10": {"on_each_member's_sign": {"agree": 3, "disagree": 0}, "on_each_pair's_order": {"agree": 3, "disagree": 0}, "mean_difference": 1.53, "mean_absolute_difference_as_percent_of_the_mean_size": 13.1, "mean_absolute_difference_in_changes_between_members_as_percent_of_their_mean_size": 43.3}, "LDA against r²SCAN+rVV10": {"on_each_member's_sign": {"agree": 3, "disagree": 0}, "on_each_pair's_order": {"agree": 3, "disagree": 0}, "mean_difference": -2.53, "mean_absolute_difference_as_percent_of_the_mean_size": 21.6, "mean_absolute_difference_in_changes_between_members_as_percent_of_their_mean_size": 26.7}}}, {"quantity": "the permittivity between fields of ±1 MV/cm normal to the film", "methods_and_checks": ["DFT in VASP at 0 K, in small ordered cells, from structures that the learned potential PET-MAD proposed. Each functional has its own relaxations. Of the checks against measurements that bear on such cells, r²SCAN+rVV10 passed none and missed 1, as the members' records say. A doped cell is one arrangement in one shape of cell, either of which can decide the sign of a change."], "members": [{"member": "(001)", "note": "Its own record lists a doubt.", "r²SCAN+rVV10": 51.4, "PBEsol": 52.1, "LDA": 69.9}, {"member": "(110)", "note": "The field switches it in every functional. Its own record lists a doubt.", "r²SCAN+rVV10": 225.0, "PBEsol": 249.0, "LDA": 218.0}, {"member": "(111)", "note": "The field switches it in every functional. Its own record lists a doubt.", "r²SCAN+rVV10": 164.0, "PBEsol": 179.0, "LDA": 145.0}], "agreement": {"margin": 6.5, "all methods": {"on_each_member's_sign": {"agree": 3, "disagree": 0}, "on_each_pair's_order": {"agree": 3, "disagree": 0}}, "PBEsol against r²SCAN+rVV10": {"on_each_member's_sign": {"agree": 3, "disagree": 0}, "on_each_pair's_order": {"agree": 3, "disagree": 0}, "mean_difference": 13.2, "mean_absolute_difference_as_percent_of_the_mean_size": 9.0, "mean_absolute_difference_in_changes_between_members_as_percent_of_their_mean_size": 13.4}, "LDA against r²SCAN+rVV10": {"on_each_member's_sign": {"agree": 3, "disagree": 0}, "on_each_pair's_order": {"agree": 3, "disagree": 0}, "mean_difference": -2.5, "mean_absolute_difference_as_percent_of_the_mean_size": 10.1, "mean_absolute_difference_in_changes_between_members_as_percent_of_their_mean_size": 21.6}}}, {"quantity": "the gap, in eV", "methods_and_checks": ["DFT in VASP at 0 K, in small ordered cells, from structures that the learned potential PET-MAD proposed. Each functional has its own relaxations, but for the hybrids and any G₀W₀, which are on the r²SCAN+rVV10 structures. Of the checks against measurements that bear on such cells, HSE06 passed 1 and missed none, as the members' records say. A doped cell is one arrangement in one shape of cell, either of which can decide the sign of a change."], "members": [{"member": "(001)", "note": "Its own record lists a doubt.", "r²SCAN+rVV10": 2.71, "PBEsol": 2.39, "LDA": 2.24, "HSE06": 3.84, "dielectric-dependent hybrid": 3.95}, {"member": "(110)", "note": "Its own record lists a doubt.", "r²SCAN+rVV10": 2.71, "PBEsol": 2.39, "LDA": 2.22, "HSE06": 3.85, "dielectric-dependent hybrid": 3.94}, {"member": "(111)", "note": "Its own record lists a doubt.", "r²SCAN+rVV10": 2.62, "PBEsol": 2.31, "LDA": 2.14, "HSE06": 3.75, "dielectric-dependent hybrid": 3.85}], "agreement": {"margin": 0.02, "all methods": {"on_each_member's_sign": {"agree": 3, "disagree": 0}, "on_each_pair's_order": {"agree": 2, "disagree": 0, "too_close_to_tell": 1}}, "PBEsol against r²SCAN+rVV10": {"on_each_member's_sign": {"agree": 3, "disagree": 0}, "on_each_pair's_order": {"agree": 2, "disagree": 0, "too_close_to_tell": 1}, "mean_difference": -0.317, "mean_absolute_difference_as_percent_of_the_mean_size": 11.8, "mean_absolute_difference_in_changes_between_members_as_percent_of_their_mean_size": 11.1}, "LDA against r²SCAN+rVV10": {"on_each_member's_sign": {"agree": 3, "disagree": 0}, "on_each_pair's_order": {"agree": 2, "disagree": 0, "too_close_to_tell": 1}, "mean_difference": -0.48, "mean_absolute_difference_as_percent_of_the_mean_size": 17.9, "mean_absolute_difference_in_changes_between_members_as_percent_of_their_mean_size": 22.2}, "HSE06 against r²SCAN+rVV10": {"on_each_member's_sign": {"agree": 3, "disagree": 0}, "on_each_pair's_order": {"agree": 2, "disagree": 0, "too_close_to_tell": 1}, "mean_difference": 1.13, "mean_absolute_difference_as_percent_of_the_mean_size": 42.3, "mean_absolute_difference_in_changes_between_members_as_percent_of_their_mean_size": 11.1}, "dielectric-dependent hybrid against r²SCAN+rVV10": {"on_each_member's_sign": {"agree": 3, "disagree": 0}, "on_each_pair's_order": {"agree": 2, "disagree": 0, "too_close_to_tell": 1}, "mean_difference": 1.23, "mean_absolute_difference_as_percent_of_the_mean_size": 46.0, "mean_absolute_difference_in_changes_between_members_as_percent_of_their_mean_size": 11.1}}}]}